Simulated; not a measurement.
{"formula": "Cs2Cr(SO4)2·6H2O", "space_group": "P2_1/c", "property": "orbital make-up of the electronic states", "method": {"name": "r²SCAN+U (U = 1 eV on Cr), with Löwdin's projections of the states", "program": "our DFT code", "known_error": "In our tests on eleven compounds of Cr to Ni, VASP's U, which acts on other orbitals than our DFT code's, gave the d states 1 to 9 points more of the valence edge, in one made the lowest empty state another band's, and moved the d states' centre up by up to 0.4 eV and the anion's p down by up to 0.6 in the five where those were compared, while another choice of orbitals often changes a share by 10 to 60% of itself."}, "notes": ["Our DFT code projects the states on free atoms' orbitals, made orthogonal by Löwdin's method, and our own script averages over energy, so counts and shares are approximate.", "A shell's centre is the mean energy of the middle 80% of its filled states, over all its element's atoms, and its marks are the means around their 10% and 90% points. Its count includes its share of the bonds, so a formally empty shell has one too.", "Energies are from the valence-band top, and states are counted down to −12 eV, or −17 for Cs 5p. A shell may have gaps between its marks, so its centre is a mean and needn't be a level. Weight in a distant band can pull a mark far out, and the centre too.", "The U lowers the filled states of the shell that it acts on and raises the empty ones, so these figures depend on its size.", "The shares of the highest filled and the lowest empty state are means over any states that are degenerate with them. Those within 0.3 eV can differ, since a flatter band nearby can outweigh that state.", "The rest of the states lies in shells that aren't named, such as most elements' outer s, or in no orbital, as between the atoms. Most metals' empty p shells aren't projected on, so their neighbours' counts and shares take in part of that weight.", "The empty d shell of Cs isn't projected on, so the other atoms' shares take in part of that weight.", "These states are calculated without spin–orbit coupling, which would split Cs 5p.", "The remaining notes are on the crystal's structure and ground state.", "In our tests on oxides, the gap in r²SCAN with a U missed measured ones by 0.5 eV on average, and was about as often too wide as too narrow.", "r²SCAN+U can choose the wrong magnetic order, or give one to a crystal that really has none."], "caution": "Some of these results are doubtful; see the notes after them.", "structure": {"cell": {"a": 6.326, "b": 12.876, "c": 9.513, "beta": 105.87}, "sites": [["Cs", "4e", 0.3529, 0.1455, 0.6179], ["Cr", "2a", 0, 0, 0], ["H", "4e", 0.0256, 0.6912, 0.6815], ["H", "4e", 0.0843, 0.6044, 0.7999], ["H", "4e", 0.0869, 0.1264, 0.2271], ["H", "4e", 0.31, 0.6422, 0.5321], ["H", "4e", 0.3196, 0.0966, 0.2006], ["H", "4e", 0.3338, 0.5685, 0.4058], ["S", "4e", 0.265, 0.6432, 0.1194], ["O", "4e", 0.0014, 0.1182, 0.8006], ["O", "4e", 0.0576, 0.6742, 0.1532], ["O", "4e", 0.1624, 0.1092, 0.1526], ["O", "4e", 0.2171, 0.5787, 0.9864], ["O", "4e", 0.2912, 0.5697, 0.498], ["O", "4e", 0.3896, 0.7372, 0.1007], ["O", "4e", 0.4023, 0.5814, 0.2442]], "relaxed_in": "r²SCAN+U (U = 1 eV on Cr)", "starting_structure": "a measured one from the Crystallography Open Database"}, "values": {"filled_shells": {"Cs 5p": {"electrons_per_atom": 6.0, "centre_eV": -8.77, "lower_mark_eV": -9.1, "upper_mark_eV": -7.8}, "Cr 3d": {"electrons_per_atom": 4.4, "centre_eV": -1.79, "lower_mark_eV": -6.2, "upper_mark_eV": 0.0}, "H 1s": {"electrons_per_atom": 0.3, "centre_eV": -9.89, "lower_mark_eV": -11.0, "upper_mark_eV": -7.1}, "S 3p": {"electrons_per_atom": 1.2, "centre_eV": -8.65, "lower_mark_eV": -10.0, "upper_mark_eV": -6.7}, "O 2p": {"electrons_per_atom": 4.9, "centre_eV": -6.0, "lower_mark_eV": -10.0, "upper_mark_eV": -3.3}}, "shares_within_0.3_eV_of_the_valence_band_top_percent": {"Cr 3d": 79, "O 2p": 13, "the rest": 8}, "shares_within_0.3_eV_of_the_conduction_band_bottom_percent": {"Cr 3d": 77, "O 2p": 13, "H 1s": 1, "the rest": 10}, "shares_of_the_highest_filled_state_percent": {"Cr 3d": 78, "O 2p": 14, "the rest": 8}, "shares_of_the_lowest_empty_state_percent": {"Cr 3d": 76, "O 2p": 12, "H 1s": 1, "the rest": 11}, "other_spins_edge_below_the_valence_band_top_eV": 3.07, "other_spins_edge_above_the_conduction_band_bottom_eV": 0.37, "top_and_bottom_have_opposite_spins": false}, "ground_state": {"method": "r²SCAN+U", "program": "our DFT code", "energy_above_hull_meV_per_atom": 31, "magnetic_order": "ferromagnetic", "kind_of_order_is_decided_in_this_method": false}, "notes_on_the_results": {"notes": ["What a shell has below the lowest energy that is counted, as in the 2s bands of N, O and F, is left out, so its count can be short. That limit may run through a band here, so the marks and centres of H 1s and S 3p may depend on it.", "The highest energy at which Cs 5p holds most of the states is −8.62 eV, with no empty range between that and the next filled states.", "The remaining notes are on the crystal's structure and ground state.", "The magnetic order is undecided, since the lowest states are too close to rank with confidence.", "The electrons with a U may settle in several states, and this is the lowest that a search found in this cell."]}, "run_times": {"this_property": ["Our DFT code, r²SCAN+U single point with density of states (62 atoms, 36 k-points, 270-point k-mesh for the density of states, spin-polarised): 14 min on 16 vCPUs (Intel Xeon)."]}}